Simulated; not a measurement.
{"formula": "K3Nb3O6(BO3)2", "space_group": "P-62m", "property": "surface energy and band edges", "of": {"face": "(0 0 0 1)", "terminations": ["K3O3, with Nb3O9B2 at 1.95 Å beneath it as cut", "Nb3O9B2, with K3O3 at 1.95 Å beneath it as cut"]}, "method": {"name": "r²SCAN on a slab", "program": "dft"}, "notes": ["The cut breaks 22.2 K–O (2.79 to 3.13 Å) and 4.4 Nb–O (1.96 Å) bonds per nm², for the two new faces together.", "The slab's two sides differ, so its energy and stress are their means, and any pair of numbers is in the order of the terminations.", "The slab is bare and stoichiometric. A learned potential (PET-OMat) chose its cut.", "The remaining notes are on the crystal's structure and ground state.", "A measured crystal that otherwise matches it is reported with a distortion to a lower symmetry, which the calculated one lacks.", "The gap in r²SCAN is typically 20 to 30% too narrow, by our tests."], "caution": "Some of these results are doubtful; see the notes after them.", "values": {"mean_surface_energy_J_per_m2": null, "ionisation_energy_eV": null, "electron_affinity_eV": null}, "structure": {"cell": {"a": 8.826, "c": 3.9}, "sites": [["K", "3f", 0.4048, 0, 0], ["Nb", "3g", 0.7539, 0, 0.5], ["B", "2d", "1/3", "2/3", 0.5], ["O", "3f", 0.736, 0, 0], ["O", "3g", 0.1786, 0, 0.5], ["O", "6k", 0.1891, 0.6861, 0.5]], "relaxed_in": "r²SCAN", "starting_structure": "a calculated one from the Materials Project", "slab": {"atoms": 100, "thickness_A": 19.5, "surface_cell": {"a": 8.83, "b": 8.83, "gamma": 120.0}}}, "ground_state": {"method": "r²SCAN", "program": "dft", "energy_above_hull_meV_per_atom": 0, "magnetic_order": "none"}, "notes_on_the_results": {"notes": ["As cut, the slab has an electric field inside, from a polar cut or from charge that passes between its sides, and it wasn't relaxed. Another termination of this face needn't have one. Such a field tilts a slab's levels, and makes its energy depend on its thickness. So its figures are unreliable, and none is given as a value."], "on_the_method": {"known_error": "None applies, since it gives no value."}}, "run_times": {"this_property": ["The learned potential PET-OMat, first guess at the structure, which DFT may not use (20 atoms): 12 s on 4 vCPUs (AMD EPYC).", "The learned potential PET-OMat, screening and relaxations of candidate slabs, 4 runs (at most 128 atoms): from 2.5 min (1 face) to 11 min (9 faces) on 16 vCPUs (AMD EPYC), summing to 24 min.", "r²SCAN single point, 17 runs: from 11 s (40 atoms, 42 k-points) to 6.5 min (120 atoms, 35 k-points, cell with vacuum) on 16 vCPUs, summing to 29 min.", "r²SCAN single point, 5 runs: from 10 s (20 atoms, 63 k-points) to 25 s (40 atoms, 8 k-points, cell with vacuum) on 4 vCPUs, summing to 72 s.", "r²SCAN relaxation in a fixed cell, 4 runs (cell with vacuum): from 25 s (40 atoms, 10 k-points, 9 steps) to 3.3 min (200 atoms, 2 k-points, 10 steps) on 16 vCPUs, summing to 6.7 min.", "r²SCAN single point with band energies, 2 runs (cell with vacuum): 62 s (60 atoms, 18 k-points, bands at 26 k-points) and 6.8 min (200 atoms, 6 k-points, bands at 14 k-points) on 16 vCPUs.", "r²SCAN single point with band energies (20 atoms, 54 k-points, bands at 1 k-point): 10 s on 4 vCPUs (AMD EPYC).", "HSE06 single point, 3 runs: from 22 s (20 atoms, 54 k-points) to 3.0 min (120 atoms, 2 k-points, cell with vacuum) on 16 vCPUs, summing to 4.9 min.", "Together these used 20 vCPU-hours.", "These runs were for 6 cuts of its faces together."]}}